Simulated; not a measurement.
{"material": "amorphous Y₂O₃ on monolayer MoS₂", "family": "amorphous insulators on monolayer channels", "design": {"channel": "MoS2", "host": "Y", "guest": null, "share": 0.3, "nitrogen": 0}, "what": "one periodic stack of partly crystallised Y₂O₃ and monolayer MoS₂, with two interfaces", "formula": "Mo12Y44H8O70S24", "method": "A stack is periodic, with one perfect trigonal prismatic sheet of 12 formula units between the two faces of a film of the insulator. The film was melted and quenched alone by the learned potential PET-MAD, with every mass set to 25 u, and four hydrogens on each face, which extra anions balance (two H₂O in an oxide). Restraints kept it within 21 Å, the anions apart, and each hydrogen on an anion near its face. That potential, with D3's dispersion, laid the sheet on the film and set the stack's height. Then r²SCAN+rVV10 relaxed its atoms for up to about eight steps at Γ, and r²SCAN at one other k-point lined up the sheet and the film's middle by the potentials at their atoms. The insulator's edges are medians over 6 cells of the glass alone, which PET-MAD quenched and r²SCAN relaxed. They are from PBE0 with 1/ε∞ of exact exchange, in one snapshot of PET-MAD's zero-point and 300 K vibrations. The sheet is cut from the 2H crystal, as r²SCAN+rVV10 relaxes that. Its edges are the free sheet's in HSE06, each moved as spin–orbit coupling moves r²SCAN's. The code is our DFT code, but for the crystal, the spin–orbit shifts and the glass's ε∞, which are VASP's.", "check_against_measurements": {"summary": "This method failed its check, against 20 barriers for holes by photoemission on MoS₂ and WS₂ of one or more layers. A change of insulator was 1.31 eV off (root mean square), where 0.5 was allowed and predicting no change gives 1.28. The values were 1.0 eV off, and the worst, one each of TiO₂ and ZnO, 2.5 eV. Three changes of channel on silica were 0.95 eV off, against 0.57. Six conduction edges by internal photoemission were from 0.4 eV too low to 1.4 eV too high. These figures are from before hydrogen was tethered to the anions in the melt. The channel's gap, which the barrier for electrons subtracts, is unchecked, as are the density, the permittivity and the bonds.", "properties": {}}, "caveats": ["The barriers rest on the dipoles of the film's faces, which the potential and the assumed amount of hydrogen set, and the standard errors leave that out. The potential feels no long-range field, and nothing keeps a film unpolarised. So a stack's barriers are for the film's middle, between faces whose own can differ by 2 eV. An insulator that is grown on a sheet may meet it quite differently, and its screening of the sheet's gap isn't included.", "A stack has a gap if r²SCAN gives it over 0.3 eV at its one k-point. The others are averaged in, and the mean is unsound if they are the majority.", "By our own rule, a cell is partly crystallised if its cations' strongest Bragg peak is over half a perfect crystal's. Glassy ones have 0.15 to 0.4 of it, and some lie between.", "The hybrid's gaps of these glasses can miss those of real films by about 2 eV either way. Silica's is 9.9 eV against a measured 8.9 (Afanas'ev and Stesmans, 2000).", "The quick quench leaves defects in some films, such as molecules of water, or silicon with under four anions."], "caution": "Some of these results are doubtful; see the notes after them.", "this_stack": {"electron_barrier_ev": 3.97, "hole_barrier_ev": -0.594, "r2scan_gap_at_one_k_point_ev": 0.22}, "mean_of_all_stacks": {"electron_barrier_ev": 3.442, "hole_barrier_ev": -0.067, "percent_with_a_gap": 93.75}, "partly_crystallised": true, "strongest_bragg_peak_of_the_cations": 0.553, "closest_pair_across_without_hydrogen": {"atoms": "S–O", "angstrom": 2.99}, "hydrogens_on_no_anion": 0, "oxygens_with_two_or_more_hydrogens": 0, "quench_ps": 14.1, "structure_from_learned_potential": {"lattice_angstrom": [[11.0, 0.0, 0.0], [-5.5, 9.526, 0.0], [0.0, 0.0, 24.597]], "sites_fractional": [["Mo", 0.1577, 0.6752, 0.0614], ["S", 0.82, 0.3433, 0.9987], ["S", 0.8246, 0.3422, 0.1245], ["Mo", 0.3253, 0.0085, 0.0621], ["S", 0.99, 0.675, 0.9989], ["S", 0.9911, 0.6745, 0.1253], ["Mo", 0.1589, 0.1755, 0.061], ["S", 0.823, 0.8379, 0.9982], ["S", 0.8228, 0.8426, 0.1249], ["Mo", 0.3247, 0.5093, 0.0617], ["S", 0.9906, 0.1736, 0.9973], ["S", 0.9854, 0.175, 0.1205], ["Mo", 0.4906, 0.8415, 0.0618], ["S", 0.1591, 0.5107, 0.9974], ["S", 0.1558, 0.5064, 0.1233], ["Mo", 0.4908, 0.3414, 0.0626], ["S", 0.1581, 0.0072, 0.9986], ["S", 0.1586, 0.0099, 0.1249], ["Mo", 0.6565, 0.6743, 0.0623], ["S", 0.3268, 0.344, 0.9995], ["S", 0.3232, 0.3424, 0.1252], ["Mo", 0.8207, 0.0046, 0.06], ["S", 0.4912, 0.6752, 0.9987], ["S", 0.4898, 0.6756, 0.1253], ["Mo", 0.6564, 0.1752, 0.0618], ["S", 0.3245, 0.8422, 0.9984], ["S", 0.3241, 0.8409, 0.1249], ["Mo", 0.8229, 0.5087, 0.0623], ["S", 0.4893, 0.175, 0.9986], ["S", 0.491, 0.1748, 0.1257], ["Mo", 0.9903, 0.8411, 0.0623], ["S", 0.6564, 0.5082, 0.9993], ["S", 0.6564, 0.5083, 0.1258], ["Mo", 0.989, 0.3438, 0.0594], ["S", 0.6559, 0.0081, 0.9984], ["S", 0.6588, 0.0092, 0.1244], ["O", 0.7671, 0.5808, 0.2642], ["Y", 0.2341, 0.7605, 0.6591], ["Y", 0.6195, 0.6392, 0.4496], ["Y", 0.8394, 0.3831, 0.6639], ["O", 0.7377, 0.2405, 0.2539], ["O", 0.9872, 0.5898, 0.523], ["O", 0.337, 0.3072, 0.5702], ["Y", 0.7687, 0.8174, 0.8018], ["O", 0.0764, 0.1819, 0.2323], ["O", 0.9413, 0.8537, 0.5885], ["O", 0.412, 0.5735, 0.2623], ["Y", 0.1927, 0.4209, 0.6446], ["O", 0.8861, 0.7136, 0.7669], ["Y", 0.547, 0.4902, 0.2963], ["O", 0.7004, 0.812, 0.507], ["O", 0.0851, 0.5276, 0.6894], ["O", 0.8336, 0.9586, 0.3105], ["Y", 0.8871, 0.3486, 0.5272], ["Y", 0.9713, 0.245, 0.3979], ["O", 0.7171, 0.3605, 0.5815], ["O", 0.9817, 0.3396, 0.6014], ["O", 0.8435, 0.9513, 0.7275], ["O", 0.4708, 0.8696, 0.5378], ["Y", 0.9957, 0.1375, 0.8702], ["O", 0.571, 0.0548, 0.7637], ["Y", 0.2, 0.3929, 0.2818], ["O", 0.278, 0.6148, 0.8069], ["O", 0.6027, 0.5498, 0.5634], ["Y", 0.3014, 0.6049, 0.4131], ["O", 0.1021, 0.1493, 0.4329], ["O", 0.2786, 0.8507, 0.7415], ["O", 0.606, 0.2983, 0.8347], ["Y", 0.1163, 0.8803, 0.7806], ["O", 0.5701, 0.0091, 0.8732], ["O", 0.5594, 0.7945, 0.7688], ["O", 0.1003, 0.9401, 0.691], ["O", 0.5998, 0.5812, 0.8023], ["Y", 0.4229, 0.5652, 0.7596], ["O", 0.6973, 0.8591, 0.6298], ["Y", 0.5244, 0.7077, 0.575], ["O", 0.9697, 0.2906, 0.3093], ["Y", 0.6211, 0.9733, 0.4706], ["O", 0.4566, 0.9274, 0.6567], ["O", 0.6267, 0.0754, 0.3723], ["Y", 0.836, 0.11, 0.255], ["O", 0.8872, 0.7709, 0.4297], ["O", 0.9943, 0.6622, 0.3453], ["O", 0.2238, 0.3984, 0.3696], ["O", 0.5942, 0.3356, 0.709], ["Y", 0.8571, 0.4264, 0.3067], ["O", 0.0648, 0.3826, 0.4714], ["O", 0.2828, 0.6295, 0.5982], ["O", 0.7805, 0.9509, 0.8741], ["Y", 0.6043, 0.2544, 0.411], ["Y", 0.7109, 0.4771, 0.7752], ["O", 0.8013, 0.5798, 0.6521], ["O", 0.1173, 0.9793, 0.3364], ["O", 0.0545, 0.1132, 0.5419], ["Y", 0.5289, 0.3325, 0.5224], ["O", 0.5664, 0.1589, 0.4938], ["O", 0.2776, 0.9402, 0.8475], ["Y", 0.6428, 0.9475, 0.7012], ["O", 0.2368, 0.2445, 0.8795], ["Y", 0.7346, 0.2015, 0.819], ["Y", 0.0824, 0.1374, 0.7393], ["O", 0.426, 0.1606, 0.6238], ["Y", 0.3775, 0.1634, 0.8465], ["O", 0.4171, 0.3126, 0.4461], ["Y", 0.886, 0.0894, 0.6028], ["O", 0.9651, 0.2138, 0.7935], ["Y", 0.188, 0.0462, 0.2557], ["O", 0.7371, 0.1488, 0.6538], ["O", 0.2081, 0.3774, 0.7346], ["O", 0.1355, 0.5604, 0.2509], ["O", 0.2916, 0.1334, 0.7659], ["O", 0.5851, 0.9401, 0.2656], ["O", 0.3866, 0.5538, 0.4867], ["O", 0.0147, 0.9898, 0.8181], ["O", 0.1929, 0.7253, 0.4371], ["Y", 0.2213, 0.3165, 0.497], ["Y", 0.8297, 0.6285, 0.5635], ["Y", 0.2321, 0.7314, 0.5293], ["O", 0.2082, 0.863, 0.5859], ["Y", 0.4357, 0.0981, 0.7103], ["Y", 0.6279, 0.8767, 0.3477], ["Y", 0.5615, 0.0768, 0.5867], ["O", 0.3889, 0.0816, 0.3733], ["O", 0.6478, 0.6616, 0.355], ["Y", 0.8896, 0.7931, 0.3284], ["O", 0.3497, 0.748, 0.3372], ["Y", 0.9269, 0.9594, 0.477], ["O", 0.9845, 0.8572, 0.2393], ["Y", 0.8733, 0.804, 0.6737], ["Y", 0.173, 0.0519, 0.6034], ["O", 0.4425, 0.5389, 0.6679], ["Y", 0.5357, 0.109, 0.2959], ["Y", 0.3712, 0.7543, 0.2521], ["O", 0.3288, 0.2739, 0.2906], ["O", 0.7674, 0.1136, 0.5373], ["O", 0.9159, 0.2954, 0.8827], ["O", 0.8153, 0.0304, 0.4258], ["Y", 0.2722, 0.196, 0.3782], ["Y", 0.4047, 0.85, 0.8115], ["O", 0.7103, 0.4857, 0.4684], ["O", 0.0867, 0.1755, 0.6519], ["O", 0.3157, 0.9419, 0.2663], ["Y", 0.2282, 0.8542, 0.358], ["O", 0.8505, 0.3759, 0.398], ["Y", 0.0763, 0.4476, 0.7748], ["O", 0.5213, 0.7736, 0.4221], ["O", 0.8508, 0.387, 0.7613], ["O", 0.6225, 0.3459, 0.3289], ["Y", 0.939, 0.599, 0.4326], ["Y", 0.5297, 0.4113, 0.6389], ["H", 0.096, 0.5435, 0.2149], ["H", 0.7936, 0.6218, 0.2286], ["H", 0.9842, 0.7932, 0.2127], ["H", 0.0934, 0.1971, 0.1938], ["H", 0.9044, 0.3312, 0.9168], ["H", 0.6966, 0.9562, 0.8832], ["H", 0.5449, 0.0126, 0.9103], ["H", 0.2803, 0.3268, 0.9022]]}, "structure_after_r2scan": {"lattice_angstrom": [[11.0, 0.0, 0.0], [-5.5, 9.526, 0.0], [0.0, 0.0, 24.597]], "sites_fractional": [["Mo", 0.128, 0.6937, 0.061], ["S", 0.7922, 0.3605, 0.9981], ["S", 0.7956, 0.3609, 0.1256], ["Mo", 0.2958, 0.0264, 0.0622], ["S", 0.9602, 0.6941, 0.9983], ["S", 0.9618, 0.6922, 0.1254], ["Mo", 0.1292, 0.1939, 0.063], ["S", 0.7938, 0.8575, 0.9995], ["S", 0.7957, 0.8603, 0.1272], ["Mo", 0.295, 0.5272, 0.0626], ["S", 0.9619, 0.1905, 0.999], ["S", 0.9574, 0.195, 0.1241], ["Mo", 0.4617, 0.8603, 0.0625], ["S", 0.1294, 0.5273, 0.9975], ["S", 0.1255, 0.5258, 0.1236], ["Mo", 0.4616, 0.3603, 0.0632], ["S", 0.1279, 0.0267, 0.9992], ["S", 0.1297, 0.0258, 0.1259], ["Mo", 0.6281, 0.6935, 0.0637], ["S", 0.2958, 0.361, 0.9999], ["S", 0.2953, 0.3615, 0.1268], ["Mo", 0.7934, 0.0242, 0.0624], ["S", 0.4626, 0.6938, 0.9992], ["S", 0.4602, 0.6941, 0.1267], ["Mo", 0.6287, 0.1938, 0.0625], ["S", 0.2963, 0.861, 0.9982], ["S", 0.2937, 0.858, 0.1255], ["Mo", 0.7941, 0.5266, 0.0622], ["S", 0.4616, 0.1939, 0.9988], ["S", 0.462, 0.1927, 0.1264], ["Mo", 0.961, 0.8596, 0.063], ["S", 0.6268, 0.5273, 0.9994], ["S", 0.6286, 0.5265, 0.1268], ["Mo", 0.9598, 0.3606, 0.0604], ["S", 0.6287, 0.0265, 0.9995], ["S", 0.6284, 0.0271, 0.1263], ["O", 0.7693, 0.5648, 0.2632], ["Y", 0.2485, 0.751, 0.6592], ["Y", 0.6267, 0.6343, 0.4509], ["Y", 0.8595, 0.3797, 0.6609], ["O", 0.7406, 0.2346, 0.2519], ["O", 0.9952, 0.5834, 0.5218], ["O", 0.3388, 0.3307, 0.5787], ["Y", 0.7793, 0.8161, 0.8032], ["O", 0.0735, 0.1671, 0.2303], ["O", 0.949, 0.843, 0.5914], ["O", 0.4168, 0.5619, 0.2599], ["Y", 0.213, 0.4093, 0.6391], ["O", 0.8973, 0.7146, 0.7669], ["Y", 0.5527, 0.4829, 0.2969], ["O", 0.7099, 0.8109, 0.5071], ["O", 0.0961, 0.5228, 0.6856], ["O", 0.8397, 0.9462, 0.3075], ["Y", 0.899, 0.3429, 0.5254], ["Y", 0.9766, 0.2385, 0.3975], ["O", 0.7383, 0.3631, 0.5804], ["O", 0.9985, 0.3333, 0.5982], ["O", 0.8533, 0.9494, 0.7292], ["O", 0.4796, 0.8644, 0.5382], ["Y", 0.007, 0.1383, 0.8687], ["O", 0.5776, 0.0557, 0.7614], ["Y", 0.2052, 0.3824, 0.2815], ["O", 0.2883, 0.6124, 0.8038], ["O", 0.6174, 0.5476, 0.5628], ["Y", 0.3085, 0.5951, 0.413], ["O", 0.1042, 0.1445, 0.4318], ["O", 0.2881, 0.8477, 0.7406], ["O", 0.6212, 0.3013, 0.834], ["Y", 0.128, 0.8797, 0.7807], ["O", 0.5862, 0.0046, 0.871], ["O", 0.5723, 0.7966, 0.7695], ["O", 0.1086, 0.9362, 0.6916], ["O", 0.612, 0.5803, 0.8005], ["Y", 0.4367, 0.5665, 0.7574], ["O", 0.7109, 0.8604, 0.63], ["Y", 0.5374, 0.7056, 0.5772], ["O", 0.9743, 0.2839, 0.3092], ["Y", 0.6293, 0.966, 0.4712], ["O", 0.4694, 0.9271, 0.6558], ["O", 0.637, 0.0736, 0.3695], ["Y", 0.8386, 0.1038, 0.2567], ["O", 0.8928, 0.7635, 0.4289], ["O", 0.9973, 0.6509, 0.3452], ["O", 0.2357, 0.3915, 0.3679], ["O", 0.5838, 0.327, 0.7111], ["Y", 0.8574, 0.4183, 0.3082], ["O", 0.0794, 0.3818, 0.4694], ["O", 0.2961, 0.6241, 0.5966], ["O", 0.7934, 0.9493, 0.8769], ["Y", 0.6095, 0.2468, 0.4124], ["Y", 0.7236, 0.4776, 0.771], ["O", 0.8023, 0.5705, 0.6563], ["O", 0.1212, 0.969, 0.3389], ["O", 0.0673, 0.1, 0.5411], ["Y", 0.5369, 0.3263, 0.5251], ["O", 0.5783, 0.1544, 0.495], ["O", 0.2952, 0.9452, 0.8475], ["Y", 0.6562, 0.949, 0.701], ["O", 0.2507, 0.2455, 0.88], ["Y", 0.7449, 0.2022, 0.8159], ["Y", 0.0924, 0.1339, 0.7382], ["O", 0.4392, 0.1637, 0.6165], ["Y", 0.3917, 0.1679, 0.8423], ["O", 0.4098, 0.2861, 0.4521], ["Y", 0.8972, 0.0834, 0.6014], ["O", 0.9794, 0.2173, 0.7938], ["Y", 0.1869, 0.0341, 0.2585], ["O", 0.7511, 0.1474, 0.652], ["O", 0.2238, 0.3744, 0.7312], ["O", 0.1467, 0.5539, 0.2502], ["O", 0.2968, 0.1261, 0.7643], ["O", 0.5909, 0.9333, 0.2651], ["O", 0.399, 0.5411, 0.4831], ["O", 0.0256, 0.9891, 0.8189], ["O", 0.1995, 0.7166, 0.4367], ["Y", 0.2292, 0.3101, 0.4981], ["Y", 0.8411, 0.6194, 0.5663], ["Y", 0.2408, 0.7227, 0.5293], ["O", 0.2129, 0.8484, 0.5881], ["Y", 0.4406, 0.0934, 0.7068], ["Y", 0.6376, 0.8735, 0.3487], ["Y", 0.5748, 0.0732, 0.5854], ["O", 0.3943, 0.072, 0.373], ["O", 0.652, 0.6533, 0.3552], ["Y", 0.8931, 0.7835, 0.332], ["O", 0.3568, 0.7399, 0.3374], ["Y", 0.9323, 0.9536, 0.4752], ["O", 0.9913, 0.8307, 0.24], ["Y", 0.88, 0.7986, 0.6761], ["Y", 0.1742, 0.0348, 0.6042], ["O", 0.4642, 0.553, 0.6673], ["Y", 0.5382, 0.1023, 0.2961], ["Y", 0.3788, 0.7465, 0.2536], ["O", 0.3289, 0.26, 0.2898], ["O", 0.7822, 0.1092, 0.5347], ["O", 0.9102, 0.2812, 0.8861], ["O", 0.8186, 0.0186, 0.4216], ["Y", 0.2768, 0.1869, 0.3796], ["Y", 0.4165, 0.8497, 0.8092], ["O", 0.7095, 0.4715, 0.4664], ["O", 0.0916, 0.1636, 0.6512], ["O", 0.3167, 0.9313, 0.2655], ["Y", 0.2333, 0.8438, 0.3592], ["O", 0.8556, 0.3682, 0.399], ["Y", 0.0909, 0.4473, 0.7693], ["O", 0.528, 0.7687, 0.4223], ["O", 0.8609, 0.3833, 0.7575], ["O", 0.6239, 0.3363, 0.3294], ["Y", 0.9433, 0.59, 0.433], ["Y", 0.5404, 0.4149, 0.6403], ["H", 0.0923, 0.5336, 0.2174], ["H", 0.8158, 0.632, 0.2343], ["H", 0.027, 0.7676, 0.2332], ["H", 0.0967, 0.186, 0.1925], ["H", 0.8886, 0.314, 0.9189], ["H", 0.711, 0.9603, 0.8835], ["H", 0.5479, 0.0164, 0.9043], ["H", 0.2974, 0.3415, 0.8922]]}, "definitions": "The barrier for holes is the channel's valence edge less the insulator's, and that for electrons is the insulator's conduction edge less the channel's. By our own rule, the glass's valence edge passes over one filled level for every 20 anions, which in oxides usually puts it 0.2 to 0.7 eV under the highest, and with nitrogen can put it further. Its conduction edge passes over up to as many empty levels that are spread over fewer than ten atoms.", "notes_on_the_results": {"caveats": ["Half or more of this design's stacks partly crystallised, so its mean barriers aren't those of a wholly amorphous insulator."]}, "run_times": ["r²SCAN and HSE06 on the channel in our DFT code, 2 runs (3 to 12 atoms): 8 to 30 s each on 16 vCPUs (AMD EPYC, Intel Xeon).", "melt, quench and vibrations of the glass with PET-MAD, 6 runs (100 atoms): 794 to 1,457 s each on 4 vCPUs (AMD EPYC, Intel Xeon).", "r²SCAN relaxation of the glass in our DFT code, 6 runs (100 atoms): 71 to 793 s each on 16 vCPUs (AMD EPYC, Intel Xeon).", "levels of the glass in our DFT code, once with HSE06 and twice with dielectric-dependent PBE0, 6 runs (100 atoms): 268 to 374 s each on 16 vCPUs (AMD EPYC, Intel Xeon).", "melt and quench of the film with PET-MAD, 16 runs (122 atoms): 1,244 to 1,571 s each on 4 vCPUs (AMD EPYC).", "relaxation of the sheet on the film with PET-MAD and D3, 16 runs (158 atoms): 456 to 550 s each on 4 vCPUs (AMD EPYC).", "r²SCAN+rVV10 relaxation of the stack in our DFT code, 16 runs (158 atoms): 63 to 151 s each on 16 vCPUs (AMD EPYC)."]}